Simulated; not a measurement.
{"formula": "Ta4Zn3", "space_group": "P6/mmm", "property": "plasma frequency and Fermi velocity", "method": {"name": "r²SCAN", "program": "The DFT code and BoltzTraP2 26.3.1", "known_error": "In our tests on 28 metals, its plasma frequencies missed the measured ones by 13% in the median and were mostly too high, most of all in the magnets Fe and FeSn, at 1.7 and 2.6 times the measured."}, "notes": ["BoltzTraP2 interpolated the bands from 370 irreducible k-points. The sums over the Fermi surface are at 300 K, without spin–orbit coupling. The plasma frequency is Drude's, unscreened. All electrons are taken to have one mean free path λ, which isn't calculated. Correlations that make electrons heavier are left out."], "values": {"plasma_frequency_eV": 4.07, "rms_fermi_velocity_1e5_m_per_s": 5.22, "resistivity_times_mean_free_path_1e-16_ohm_m2": 17.0, "lowest_plasma_frequency_eV": 3.44, "highest_plasma_frequency_eV": 5.09, "resistivity_times_mean_free_path_along_best_axis_1e-16_ohm_m2": 12.2, "resistivity_times_mean_free_path_along_worst_axis_1e-16_ohm_m2": 21.1}, "structure": {"cell": {"a": 5.019, "c": 5.1}, "sites": [["Ta", "2c", "1/3", "2/3", 0], ["Ta", "2e", 0, 0, 0.2392], ["Zn", "3g", 0.5, 0, 0.5]], "relaxed_in": "r²SCAN", "starting_structure": "a calculated one, made by putting other elements into a structure from the Materials Project or the Crystallography Open Database and relaxing it with the learned potential PET-OMat"}, "ground_state": {"method": "r²SCAN", "program": "dft", "energy_above_hull_meV_per_atom": 0, "magnetic_order": "none"}, "notes_on_the_results": {"notes": ["The plasma frequency is 3.44 eV in the ab plane and 5.09 along c, with a root mean square of 4.07. On their own k-mesh, these sums have 0.37 states per eV and atom at the Fermi level.", "The resistivity times λ is 21.1 × 10⁻¹⁶ Ω m² in the ab plane and 12.2 along c, with a harmonic mean of 17.0."]}, "run_times": {"this_property": ["r²SCAN single point with band energies, 2 runs (7 atoms, 8×8×8 k-mesh): 12 s (bands at 60 k-points) and 25 s (bands at 147 k-points) on 4 vCPUs (AMD EPYC).", "r²SCAN single point with band energies, 3 runs (7 atoms, 8×8×8 k-mesh): from 9 s (bands at 370 k-points) to 10 s (bands at 320 k-points) on 16 vCPUs (AMD EPYC), summing to 28 s.", "BoltzTraP2, band interpolation and Boltzmann transport, 3 runs (7 atoms): from 6 s (5 bands, 60 irreducible k-points) to 8 s (6 bands, 370 irreducible k-points) on 4 vCPUs (Intel Xeon), summing to 20 s.", "Together these used 11 vCPU-minutes."]}}